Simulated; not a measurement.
{"formula": "BaCu4VO(PO4)4", "space_group": "P42_12", "property": "band gap and magnetic moments under pressure", "method": {"name": "r²SCAN+U (U = 1 eV on V), from cells of slightly less and more volume with the shape and atoms relaxed, at 0 K", "program": "dft", "known_error": "In our tests of r²SCAN on nine mostly stiff crystals without moments, the gap's dE/d ln V was on average 1.0 eV from the measured one and its dE/dP 7 meV per GPa, though a soft crystal's error per GPa can be many times that, and those tests say nothing of a magnet's slopes."}, "notes": ["The remaining notes are on the crystal's structure and ground state.", "r²SCAN+U can choose the wrong magnetic order, or give one to a crystal that really has none."], "caution": "The crystal's structure or ground state is in some doubt; see the notes after the results.", "structure": {"cell": {"a": 9.558, "c": 7.192}, "sites": [["Ba", "2a", 0, 0, 0], ["Cu", "8g", 0.0167, 0.2653, 0.4048], ["V", "2c", 0, 0.5, 0.9782], ["P", "8g", 0.1865, 0.7221, 0.7378], ["O", "2c", 0, 0.5, 0.2048], ["O", "8g", 0.0986, 0.6695, 0.9008], ["O", "8g", 0.1197, 0.8409, 0.2722], ["O", "8g", 0.1329, 0.6532, 0.5525], ["O", "8g", 0.1584, 0.1836, 0.2438]], "relaxed_in": "r²SCAN+U (U = 1 eV on V)", "starting_structure": "a measured one from the Crystallography Open Database"}, "values": {"gap_slope_with_pressure_meV_per_GPa": 32.0, "gap_slope_with_log_volume_eV": -2.42, "least_direct_gap_slope_with_log_volume_eV": -2.51, "log_moment_slope_with_log_volume": 0.0, "hydrostatic_bulk_modulus_GPa": 75.6}, "ground_state": {"method": "r²SCAN+U", "program": "dft", "energy_above_hull_meV_per_atom": 0, "band_gap_eV": 1.13, "magnetic_order": "antiferromagnetic"}, "notes_on_the_results": {"notes": ["With 2% less and more volume (steps of 0.02 in ln V), and the shape and atoms relaxed, in the same magnetic order, the pressure changes by +1.61 and −1.41 GPa, which is a bulk modulus of 75.6 GPa. Each 1% of volume changes a by 0.24% and c by 0.52%.", "The r²SCAN+U gap changes by +47 meV when squeezed and by −50 meV when stretched, so dE/d ln V is −2.42 eV and dE/dP is 32.0 meV per GPa.", "The least direct gap changes by +49 meV when squeezed and by −52 meV when stretched, so its dE/d ln V is −2.51 eV and its dE/dP is 33.2 meV per GPa.", "The integral of the spin density's size, which is 0.19 μB per atom, changes by −0.02% when squeezed and by 0.00% when stretched, so d ln m/d ln V is 0.00.", "The remaining notes are on the crystal's structure and ground state.", "The crystal has moments on Cu, which has no U, and in our tests on such compounds the gap in r²SCAN+U was typically a third of HSE06's."]}, "run_times": {"this_property": ["r²SCAN+U relaxation in a fixed cell, 6 runs (108 atoms, 32 k-points, spin-polarised): from 4.2 min (2 steps) to 8.1 min (6 steps) on 16 vCPUs (AMD EPYC), summing to 35 min.", "r²SCAN+U single point with band energies, 3 runs (108 atoms, 32 k-points, bands at 12 k-points, spin-polarised): 2.6 to 4.1 min each on 16 vCPUs (AMD EPYC), summing to 9.9 min.", "Together these used 12 vCPU-hours."]}}